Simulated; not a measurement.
{"formula": "CaY4", "space_group": "I4/m", "property": "relaxed structure and formation energy", "method": {"name": "r²SCAN", "program": "dft", "known_error": "On alloys and other crystals with few anions or none in our tests, it missed measured formation enthalpies by 0.05 eV per atom and volumes by 1.5% on average. Its competing phases and elements may have used any of our builds. Put on one zero, their energies agreed within 0.13 meV per atom in nine of ten, but about one magnetic run in fifty ended in another state."}, "notes": ["A learned potential took the relaxation's first steps, and DFT finished it. No distortion of lower symmetry was looked for, except any that an order of spins or orbitals brings, so the crystal may be unstable against one.", "The hull is built from a list of measured and predicted phases of these elements, in the same method. Most of those were relaxed by a learned potential and then loosely by DFT, which in a few left the potential's cell as it was.", "In our tests the cohesive energies of 22 transition metals missed by 0.4 eV per atom on average, and a compound carries its elements' errors in proportion.", "The states at the Fermi level are averaged over about 0.1 eV.", "The formation energy is relative to fcc Ca and hcp Y (ferromagnetic in r²SCAN, unlike the real metal; the moments lower that metal by about 40 meV per Y atom).", "Our list of phases has no other structure of this formula, so none was compared.", "r²SCAN can give a metal moments that are too large, or that the real one lacks, and can choose the wrong order."], "values": {"formation_energy_eV_per_atom": 0.119, "energy_above_hull_meV_per_atom": 119, "cohesive_energy_eV_per_atom": 3.59, "band_gap_eV": 0.0, "states_at_fermi_level_per_eV_per_atom": 0.88, "unenhanced_sommerfeld_coefficient_mJ_per_K2_per_mol_of_atoms": 2.07, "density_g_per_cm3": 3.75, "volume_Å3_per_atom": 35.06, "magnetic_order": "antiferromagnetic", "kind_of_order_is_decided_in_this_method": true, "net_moment_μB_per_formula_unit": 0.0, "dimensions_of_bonding": 3, "is_polar": false, "nearest_neighbours_Å": {"Y–Y": 3.48, "Ca–Y": 3.58}, "neighbours": {"Ca": "12 Y (4 at 3.58 and 8 at 3.75 Å) [cuboctahedron]", "Y": "9 Y at 3.48 to 3.76 Å and 3 Ca (1 at 3.58 and 2 at 3.75 Å) [cuboctahedron]"}, "lowest_mixture_of_other_formulas": [{"formula": "Y", "share_of_atoms": 0.8}, {"formula": "Ca", "share_of_atoms": 0.2}], "energy_above_that_mixture_meV_per_atom": 119}, "structure": {"cell": {"a": 8.046, "c": 5.416}, "sites": [["Ca", "2a", 0, 0, 0], ["Y", "8h", 0.1925, 0.4015, 0]], "relaxed_in": "r²SCAN", "before_relaxation": {"source": "a calculated one from the Alexandria database", "space_group": "I4/m", "cell": {"a": 8.072, "c": 5.164}, "sites": [["Ca", "2a", 0, 0, 0], ["Y", "8h", 0.1935, 0.4029, 0]]}}, "run_times": {"relaxation_and_ground_state": ["The learned potential PET-MAD, first guess at the structure, which DFT may not use (5 atoms): 11 s on 4 vCPUs (AMD EPYC).", "r²SCAN single point, 9 runs: from 6 s (5 atoms, 180 k-points, light settings) to 46 s (5 atoms, 180 k-points, spin-polarised, light settings) on 4 vCPUs, summing to 3.1 min.", "r²SCAN single point, 2 runs (spin-polarised, light settings): 6 s (10 atoms, 90 k-points) and 30 s (20 atoms, 64 k-points) on 16 vCPUs (AMD EPYC).", "r²SCAN relaxation, 5 runs (spin-polarised): from 9 s (5 atoms, 256 k-points, 3 steps) to 17 s (10 atoms, 250 k-points, 2 steps) on 16 vCPUs (AMD EPYC), summing to 67 s.", "r²SCAN single point with band energies (10 atoms, 250 k-points, bands at 104 k-points, spin-polarised): 33 s on 16 vCPUs (Intel Xeon).", "Together these used 49 vCPU-minutes."]}}